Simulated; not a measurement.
{"formula": "Sr2Ni3Al9", "space_group": "C2/c", "property": "orbital make-up of the electronic states", "method": {"name": "r²SCAN, with Löwdin's projections of the states", "program": "our DFT code", "known_error": "In our tests on 61 crystals, our DFT code and VASP agreed within 0.05 eV on a centre and 1 point on a share nine times in ten, but another choice of orbitals often changes a share by 10 to 60% of itself, and typically moves a centre by 0.1 eV, or by 0.3 for an early metal's d and 0.7 for a metal's p."}, "notes": ["Our DFT code projects the states on free atoms' orbitals, made orthogonal by Löwdin's method, and our own script averages over energy, so counts and shares are approximate.", "A shell's centre is the mean energy of the middle 80% of its filled states, over all its element's atoms, and its marks are the means around their 10% and 90% points. Its count includes its share of the bonds, so a formally empty shell has one too.", "Energies are from the Fermi level, and states are counted down to −12 eV, or −17 for Al 3p. A shell may have gaps between its marks, so its centre is a mean and needn't be a level. Weight in a distant band can pull a mark far out, and the centre too.", "Densities of states are of both spins, and are converged to about 5%, except beside narrow peaks and in dips. Those at the Fermi level are averaged over about 0.1 eV, so beside a steep edge they take in its tail.", "The rest of the states lies in shells that aren't named, such as most elements' outer s, or in no orbital, as between the atoms. Most metals' empty p shells aren't projected on, so their neighbours' counts and shares take in part of that weight.", "The empty d shell of Sr is projected on for the shares, and not for the counts.", "The d shell of Sr is wide enough to take in part of the neighbours' states, so its weight at the Fermi level can be too high."], "values": {"filled_shells": {"Ni 3d": {"electrons_per_atom": 8.9, "centre_eV": -2.19, "lower_mark_eV": -3.3, "upper_mark_eV": -1.3}, "Al 3p": {"electrons_per_atom": 2.3, "centre_eV": -3.22, "lower_mark_eV": -7.3, "upper_mark_eV": -0.7}}, "states_at_the_fermi_level_per_eV_per_atom": 0.2, "mean_states_per_eV_per_atom_in_ranges_from_the_fermi_level": {"−1.5 to 0 eV": 0.5, "−0.3 to 0 eV": 0.27, "0 to 0.3 eV": 0.14, "0 to 1.5 eV": 0.26}, "shares_at_the_fermi_level_percent": {"Al 3p": 45, "Sr 4d": 25, "Ni 3d": 17, "the rest": 13}, "states_at_the_fermi_level_per_eV_per_atom_of_its_element": {"Sr 4d": 0.35, "Ni 3d": 0.16, "Al 3p": 0.14}}, "structure": {"cell": {"a": 13.104, "b": 7.493, "c": 10.527, "beta": 114.75}, "sites": [["Sr", "8f", 0.1692, 0.0837, 0.2493], ["Ni", "4c", 0.25, 0.25, 0], ["Ni", "8f", 0.0842, 0.2469, 0.5007], ["Al", "4e", 0, 0.3738, 0.25], ["Al", "8f", 0.0611, 0.0851, 0.931], ["Al", "8f", 0.0961, 0.4157, 0.0402], ["Al", "8f", 0.1017, 0.3184, 0.7466], ["Al", "8f", 0.2252, 0.4191, 0.4343]], "relaxed_in": "r²SCAN", "starting_structure": "a calculated one from the Alexandria database"}, "ground_state": {"method": "r²SCAN", "program": "our DFT code", "energy_above_hull_meV_per_atom": 76, "magnetic_order": "none"}, "notes_on_the_results": {"notes": ["Within 1.5 eV of the Fermi level the density of states, per eV and atom and averaged over about 0.1 eV, is highest (0.86) at the lower end of that range. Within 1.5 eV of the Fermi level it is lowest (0.089) at +0.40 eV."]}, "run_times": {"this_property": ["Our DFT code, r²SCAN single point with density of states, 2 runs (28 atoms, 6×6×6 k-mesh, 11×11×11 k-mesh for the density of states): 4.0 to 4.1 min each on 16 vCPUs (Intel Xeon).", "Of these, the runs added for the analysis of the shells (methods run: r²SCAN) used 65 vCPU-minutes.", "Of these, the runs added for the analysis of the Fermi level (methods run: r²SCAN) used 65 vCPU-minutes.", "A calculation may also rest on runs that weren't added for it."]}}